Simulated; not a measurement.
{"formula": "Y3Cu4Zn4", "space_group": "Immm", "property": "orbital make-up of the electronic states", "method": {"name": "r²SCAN, with Löwdin's projections of the states", "program": "our DFT code", "known_error": "In our tests on 61 crystals, our DFT code and VASP agreed within 0.05 eV on a centre and 1 point on a share nine times in ten, but another choice of orbitals often changes a share by 10 to 60% of itself, and typically moves a centre by 0.1 eV, or by 0.3 for an early metal's d and 0.7 for a metal's p."}, "notes": ["Our DFT code projects the states on free atoms' orbitals, made orthogonal by Löwdin's method, and our own script averages over energy, so counts and shares are approximate.", "A shell's centre is the mean energy of the middle 80% of its filled states, over all its element's atoms, and its marks are the means around their 10% and 90% points. Its count includes its share of the bonds, so a formally empty shell has one too.", "In our tests against measurement (in arXiv:1505.05245 and arXiv:2007.11150), r²SCAN put the d states of Zn and Cd 1.6 to 3.2 eV too high.", "Energies are from the Fermi level, and states are counted down to −12 eV, or −17 for Y 4d and Zn 3d. A shell may have gaps between its marks, so its centre is a mean and needn't be a level. Weight in a distant band can pull a mark far out, and the centre too.", "Densities of states are of both spins, and are converged to about 5%, except beside narrow peaks and in dips. Those at the Fermi level are averaged over about 0.1 eV, so beside a steep edge they take in its tail.", "The d shell of Y is wide enough to take in part of the neighbours' states, so its weight in the filled states and at the Fermi level can be too high."], "caution": "Some of these results are doubtful; see the notes after them.", "structure": {"cell": {"a": 4.054, "b": 6.997, "c": 13.712}, "sites": [["Y", "2a", 0, 0, 0], ["Y", "4j", 0.5, 0, 0.3722], ["Cu", "4h", 0, 0.1803, 0.5], ["Cu", "4i", 0, 0, 0.2183], ["Zn", "8l", 0, 0.3113, 0.3296]], "relaxed_in": "r²SCAN", "starting_structure": "a calculated one from the Alexandria database"}, "values": {"filled_shells": {"Y 4d": {"electrons_per_atom": 2.4, "centre_eV": -2.24, "lower_mark_eV": -5.5, "upper_mark_eV": -0.2}, "Cu 3d": {"electrons_per_atom": 9.7, "centre_eV": -3.35, "lower_mark_eV": -4.0, "upper_mark_eV": -2.8}, "Zn 3d": {"electrons_per_atom": 10.0, "centre_eV": -7.43, "lower_mark_eV": -7.7, "upper_mark_eV": -7.1}}, "states_at_the_fermi_level_per_eV_per_atom": 0.74, "mean_states_per_eV_per_atom_in_ranges_from_the_fermi_level": {"−1.5 to 0 eV": 0.46, "−0.3 to 0 eV": 0.59, "0 to 0.3 eV": 0.8, "0 to 1.5 eV": 0.54}, "shares_at_the_fermi_level_percent": {"Y 4d": 53, "Cu 3d": 5, "Zn 3d": 1, "the rest": 42}, "states_at_the_fermi_level_per_eV_per_atom_of_its_element": {"Y 4d": 1.43, "Cu 3d": 0.098, "Zn 3d": 0.013}}, "ground_state": {"method": "r²SCAN", "program": "our DFT code", "energy_above_hull_meV_per_atom": 50, "magnetic_order": "none"}, "notes_on_the_results": {"notes": ["Within 1.5 eV of the Fermi level the density of states, per eV and atom and averaged over about 0.1 eV, is highest (0.82) at +0.20 eV. It stays above half of that from −0.68 to +0.97 eV. Within 1.5 eV of the Fermi level it is lowest (0.23) at +1.30 eV.", "The rest of the states lies in shells that aren't named, such as most elements' outer s, or in no orbital, as between the atoms. At the Fermi level it is so large that the named shells are a poor description. Most metals' empty p shells aren't projected on, so their neighbours' counts and shares take in part of that weight."]}, "run_times": {"this_property": ["Our DFT code, r²SCAN single point with density of states (11 atoms, 9×9×9 k-mesh, 17×17×17 k-mesh for the density of states): 69 s on 16 vCPUs (AMD EPYC)."]}}